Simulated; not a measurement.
{"formula": "SrPtGeO5", "space_group": "C2/c", "property": "Seebeck coefficient against doping and temperature", "of": {"carriers": "electrons"}, "method": {"name": "Boltzmann equation at a constant relaxation time, on r²SCAN's bands with spin–orbit coupling", "program": "The DFT code and BoltzTraP2 26.3.1", "known_error": "In our tests on 18 doped crystals with gaps under 1 eV in r²SCAN, it missed 76 measured coefficients by 24 μV/K in the median, and nine in ten by under 100."}, "notes": ["BoltzTraP2 interpolated the bands from 320 k-points that symmetry leaves distinct, and misses further points near the edges by about 1 meV.", "Each mass is that of one parabolic band with as many electrons and the same conductivity or Seebeck coefficient. Those are of the electrons alone, and count the undoped crystal's own among them.", "The values without an axis are for grains of all orientations side by side. In so low a symmetry the axes are the conductivity's principal ones, which are found anew at each doping and temperature.", "While one sign of carrier conducts, the coefficient depends on how the relaxation time changes with energy, and not on its length. The second set of values has scattering in proportion to the density of states, which in doped crystals missed measurements by more, nearly always falling short, and sometimes had the wrong sign.", "The highest power factor is sought among the dopings of 10¹⁷ to 10²¹ per cm³ that give the coefficient the carriers' own sign, and leave the Fermi level within 0.5 eV of the gap.", "Doping only moves the Fermi level in the static crystal's bands, which is crude at 10²¹ per cm³. Phonon drag and polarons are left out, and whether the crystal can be so doped or so heated isn't calculated."], "caution": "Some of these results are doubtful; see the notes after them.", "values": {"net_doping_per_cm3": [1e+18, 1e+19, 1e+20, 1e+21], "seebeck_coefficient_microvolt_per_K": {"300 K": [-505, -309, -133, -30], "600 K": [-372, -395, -211, -73], "900 K": [-98, -226, -261, -113]}, "seebeck_coefficient_with_scattering_by_density_of_states_microvolt_per_K": {"300 K": [-452, -258, -92, 16], "600 K": [-478, -341, -154, -1], "900 K": [-286, -304, -197, -33]}, "seebeck_coefficient_by_axis_microvolt_per_K": {"best conducting": {"300 K": [-506, -310, -134, -25], "600 K": [-526, -399, -210, -61], "900 K": [205, -359, -259, -98]}, "second": {"300 K": [-504, -309, -132, -41], "600 K": [-546, -401, -214, -92], "900 K": [-194, -414, -279, -134]}, "third": {"300 K": [-505, -309, -132, -10], "600 K": [264, -351, -202, -39], "900 K": [-430, 282, -189, -74]}}, "conductivity_over_relaxation_time_1e18_per_ohm_m_s": {"300 K": [0.03, 0.3, 2.9, 20], "600 K": [0.046, 0.28, 2.6, 18], "900 K": [0.38, 0.47, 2.3, 17]}, "conductivity_over_relaxation_time_by_axis_1e18_per_ohm_m_s": {"best conducting": {"300 K": [0.045, 0.45, 4.4, 30], "600 K": [0.061, 0.41, 3.9, 27], "900 K": [0.47, 0.58, 3.3, 23]}, "second": {"300 K": [0.037, 0.37, 3.5, 25], "600 K": [0.05, 0.34, 3.2, 24], "900 K": [0.35, 0.49, 2.9, 23]}, "third": {"300 K": [0.0087, 0.087, 0.83, 5.2], "600 K": [0.028, 0.08, 0.73, 4.3], "900 K": [0.33, 0.33, 0.63, 3.6]}}, "undoped_seebeck_coefficient_microvolt_per_K": {"600 K": -148, "900 K": -79}, "undoped_seebeck_coefficient_with_scattering_by_density_of_states_microvolt_per_K": {"600 K": -470, "900 K": -281}, "undoped_seebeck_coefficient_by_axis_microvolt_per_K": {"best conducting": {"600 K": 167, "900 K": 286}, "second": {"600 K": -190, "900 K": -268}, "third": {"600 K": -553, "900 K": -430}}, "undoped_conductivity_over_relaxation_time_1e18_per_ohm_m_s": {"600 K": 0.034, "900 K": 0.38}, "undoped_conductivity_over_relaxation_time_by_axis_1e18_per_ohm_m_s": {"best conducting": {"600 K": 0.042, "900 K": 0.48}, "second": {"600 K": 0.031, "900 K": 0.34}, "third": {"600 K": 0.029, "900 K": 0.31}}, "undoped_carriers_of_each_sign_per_cm3": {"600 K": 8.2e+17, "900 K": 1e+19}, "fermi_level_above_the_conduction_band_bottom_eV": {"300 K": [-0.09, -0.03, 0.06, 0.27], "600 K": [-0.21, -0.11, 0.02, 0.25], "900 K": [-0.22, -0.19, -0.04, 0.21]}, "conductivity_mass_in_electron_masses": {"300 K": [0.93, 0.93, 0.97, 1.4], "600 K": [1.0, 1.0, 1.1, 1.5], "900 K": [1.2, 1.2, 1.3, 1.7]}, "seebeck_mass_in_electron_masses": {"300 K": [1.1, 1.1, 1.1, 1.0], "600 K": [1.1, 1.1, 1.1, 1.3], "900 K": [1.2, 1.2, 1.2, 1.4]}, "highest_power_factor_over_relaxation_time_1e10_W_per_m_K2_s": {"300 K": 5.2, "600 K": 13, "900 K": 22}, "doping_at_that_power_factor_per_cm3": {"300 K": 1e+20, "600 K": 2e+20, "900 K": 5e+20}, "seebeck_coefficient_at_that_power_factor_microvolt_per_K": {"300 K": -136, "600 K": -149, "900 K": -145}, "gap_of_these_bands_eV": 0.61}, "structure": {"cell": {"a": 6.787, "b": 9.234, "c": 7.28, "beta": 115.48}, "sites": [["Sr", "4e", 0, 0.3403, 0.25], ["Pt", "4a", 0, 0, 0], ["Ge", "4e", 0, 0.6944, 0.25], ["O", "4e", 0, 0.085, 0.25], ["O", "8f", 0.1033, 0.2029, 0.6077], ["O", "8f", 0.1911, 0.4263, 0.9293]], "relaxed_in": "r²SCAN", "starting_structure": "a calculated one from the Alexandria database"}, "ground_state": {"method": "r²SCAN", "program": "dft", "energy_above_hull_meV_per_atom": 34, "magnetic_order": "none"}, "notes_on_the_results": {"notes": ["The undoped crystal's own electrons and holes change the coefficient by 10 μV/K or more up to 10¹⁸ per cm³ at 600 K and up to 10¹⁹ at 900 K, and the second set's often at heavier doping and lower temperature too. Those values hang on the gap, and on giving electrons and holes the same relaxation time. r²SCAN usually makes a gap too narrow. HSE06 gives these bands a gap of 1.90 eV.", "The bands have a gap of 0.61 eV, against a gap of 0.51 eV without spin–orbit coupling.", "Within 0.3 eV of their bottom, the conduction bands have minima at the zone-boundary point k = (0, 1, 0) (one valley). Here k is in the reciprocal axes of the conventional cell. Valleys with a barrier of under 15 meV between them count as one.", "The undoped values hang on the gap, and the coefficient above all on the assumption that electrons and holes have the same relaxation time. At 300 K the gap is too wide for the sums to give them.", "The remaining notes are on the crystal's structure and ground state.", "In our tests on compounds of Rh, Ir, Pd, Pt or Au with oxygen or a halogen, so narrow a gap in r²SCAN was typically 45 to 65% narrower than HSE06's, which may itself be too wide."]}, "run_times": {"this_property": ["r²SCAN+SOC single point with band energies, 4 runs (16 atoms, 100 k-points): from 13 s (bands at 25 k-points) to 72 s (bands at 54 k-points) on 16 vCPUs, summing to 3.0 min.", "BoltzTraP2, band interpolation and Boltzmann transport (16 atoms, 6 bands, 320 irreducible k-points): 6 s on 4 vCPUs (AMD EPYC).", "BoltzTraP2, band interpolation and search for valleys (16 atoms, 6 bands, 320 irreducible k-points): 4 s on 4 vCPUs (AMD EPYC).", "Together these used 48 vCPU-minutes."]}}